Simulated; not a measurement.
{"formula": "BaMo4O8(PO4)2", "space_group": "I-42m", "property": "Seebeck coefficient against doping and temperature", "of": {"carriers": "holes"}, "method": {"name": "Boltzmann equation at a constant relaxation time, on HSE06's bands with spin–orbit coupling, as our own script fitted them to its levels and r²SCAN's", "program": "The DFT code and BoltzTraP2 26.3.1", "known_error": "In our only tests with gaps over 1 eV in r²SCAN, on three oxides and TiCoSb, whose gaps reach 2.2 eV, it fell short of all 14 measured coefficients, typically by a third."}, "notes": ["BoltzTraP2 interpolated the bands from 63 k-points that symmetry leaves distinct, and misses further points near the edges by about 1 meV.", "Each mass is that of one parabolic band with as many holes and the same conductivity or Seebeck coefficient.", "While one sign of carrier conducts, the coefficient depends on how the relaxation time changes with energy, and not on its length. The second set of values has scattering in proportion to the density of states, which in doped crystals missed measurements by more, nearly always falling short, and sometimes had the wrong sign.", "Doping only moves the Fermi level in the static crystal's bands, which is crude at 10²¹ per cm³. Phonon drag and polarons are left out, and whether the crystal can be so doped or so heated isn't calculated.", "The remaining notes are on the crystal's structure and ground state.", "A U works against bonds between atoms of Mo or W, and favours moments in their place. There are such bonds in this crystal, whose energy above the hull may therefore be much too high, unless the competing phases have them too.", "In our tests on oxides, the gap in r²SCAN with a U missed measured ones by 0.5 eV on average, and was about as often too wide as too narrow."], "caution": "Some of these results are doubtful; see the notes after them.", "structure": {"cell": {"a": 7.483, "c": 11.234}, "sites": [["Ba", "2a", 0, 0, 0], ["Mo", "8i", 0.1221, 0.1221, 0.3695], ["P", "4c", 0, 0.5, 0], ["O", "8i", 0.1286, 0.1286, 0.5863], ["O", "8i", 0.1414, 0.1414, 0.2205], ["O", "16j", 0.1144, 0.3747, 0.922]], "relaxed_in": "r²SCAN+U (U = 2.7 eV on Mo)", "starting_structure": "a measured one from the Crystallography Open Database"}, "values": {"net_doping_per_cm3": [1e+18, 1e+19, 1e+20, 1e+21], "seebeck_coefficient_microvolt_per_K": {"300 K": [674, 476, 279, 101], "600 K": [767, 569, 371, 182], "900 K": [807, 608, 410, 214]}, "seebeck_coefficient_with_scattering_by_density_of_states_microvolt_per_K": {"300 K": [642, 443, 245, 47], "600 K": [739, 540, 343, 160], "900 K": [803, 604, 407, 219]}, "seebeck_coefficient_by_axis_microvolt_per_K": {"a": {"300 K": [672, 473, 276, 97], "600 K": [766, 567, 370, 182], "900 K": [807, 608, 410, 215]}, "c": {"300 K": [854, 655, 453, 215], "600 K": [809, 610, 411, 199], "900 K": [803, 604, 405, 197]}}, "conductivity_over_relaxation_time_1e18_per_ohm_m_s": {"300 K": [0.009, 0.09, 0.87, 6.3], "600 K": [0.0048, 0.048, 0.47, 3.9], "900 K": [0.0034, 0.034, 0.33, 3.0]}, "conductivity_over_relaxation_time_by_axis_1e18_per_ohm_m_s": {"a": {"300 K": [0.013, 0.13, 1.3, 9.1], "600 K": [0.0069, 0.069, 0.68, 5.7], "900 K": [0.0049, 0.049, 0.48, 4.3]}, "c": {"300 K": [0.0004, 0.004, 0.043, 0.71], "600 K": [0.0005, 0.005, 0.05, 0.5], "900 K": [0.00038, 0.0038, 0.038, 0.35]}}, "fermi_level_below_the_valence_band_top_eV": {"300 K": [-0.15, -0.09, -0.03, 0.05], "600 K": [-0.37, -0.25, -0.13, 0.0], "900 K": [-0.6, -0.42, -0.24, -0.05]}, "conductivity_mass_in_electron_masses": {"300 K": [3.1, 3.1, 3.2, 4.5], "600 K": [5.9, 5.9, 6.0, 7.2], "900 K": [8.4, 8.4, 8.5, 9.3]}, "seebeck_mass_in_electron_masses": {"300 K": [4.1, 4.1, 4.0, 3.7], "600 K": [4.2, 4.2, 4.2, 4.1], "900 K": [3.8, 3.8, 3.8, 3.6]}, "highest_power_factor_over_relaxation_time_1e10_W_per_m_K2_s": {"300 K": 8.7, "600 K": 13, "900 K": 14}, "doping_at_that_power_factor_per_cm3": {"300 K": 3e+20, "600 K": 1e+21, "900 K": 1e+21}, "seebeck_coefficient_at_that_power_factor_microvolt_per_K": {"300 K": 178, "600 K": 185, "900 K": 214}, "gap_of_these_bands_eV": 3.16}, "ground_state": {"method": "r²SCAN+U", "program": "dft", "energy_above_hull_meV_per_atom": 41, "magnetic_order": "none"}, "notes_on_the_results": {"notes": ["The bands are r²SCAN's, corrected by a fit to HSE06's own levels at 35 k-points. Near the edges the fit misses a point that is left out of it by about 2 meV, on average.", "The bands have a gap of 3.16 eV, against a gap of 2.26 eV in r²SCAN with spin–orbit coupling.", "Within 0.3 eV of their top, the valence bands have maxima at the zone-boundary point k = (0.5, 0.5, 0.5) (one valley), at Γ (one valley, 0.09 eV lower), at a point near k = (0.39, 0.32, 0.04) (2 valleys, in one spin–orbit branch, 0.12 eV lower) and at a point near k = (0.36, 0.35, 0.01) (4 valleys, in one spin–orbit branch, 0.12 eV lower). Here k is in the reciprocal axes of the conventional cell. Valleys with a barrier of under 15 meV between them count as one. Where the coupling parts the spins, a valley that is named for a point may lie beside it.", "The values without an axis are for grains of all orientations side by side. It can conduct under 5% as well along c as it does at best, so the coefficient there is of little use.", "The highest power factor is sought among the dopings of 10¹⁷ to 10²¹ per cm³ that give the coefficient the carriers' own sign, and leave the Fermi level within 0.5 eV of the gap. At 900 K it is still rising at one of those limits."]}, "run_times": {"this_property": ["r²SCAN single point, 2 runs (23 atoms): 13 s (3×3×3 k-mesh) and 20 s (5×5×5 k-mesh) on 4 vCPUs (Intel Xeon).", "r²SCAN single point with band energies, 2 runs (23 atoms, 3×3×3 k-mesh): 11 s (bands at 32 k-points) and 24 s (bands at 43 k-points) on 16 vCPUs (Intel Xeon).", "r²SCAN+SOC single point with band energies, 3 runs (23 atoms, 3×3×3 k-mesh): from 24 s (bands at 5 k-points) to 2.1 min (bands at 85 k-points) on 16 vCPUs (Intel Xeon), summing to 3.2 min.", "Gaussian-process model of a hybrid's correction to the bands, 3 runs: 1 s each on 4 vCPUs (AMD EPYC), summing to 3 s.", "HSE06+SOC single point with band energies, 3 runs (23 atoms, 16 k-points, light settings): from 1.9 min (bands at 9 k-points) to 5.9 min (bands at 12 k-points) on 32 vCPUs (Intel Xeon), summing to 11 min.", "BoltzTraP2, band interpolation and Boltzmann transport (23 atoms, 24 bands, 63 irreducible k-points): 5 s on 4 vCPUs (AMD EPYC).", "BoltzTraP2, band interpolation and search for valleys (23 atoms, 24 bands, 63 irreducible k-points): 3 s on 4 vCPUs (AMD EPYC).", "Together these used 6.9 vCPU-hours."]}}